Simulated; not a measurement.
{"formula": "Y6GaSi2", "space_group": "Immm", "property": "plasma frequency and Fermi velocity", "method": {"name": "r²SCAN", "program": "The DFT code and BoltzTraP2 26.3.1", "known_error": "In our tests on 28 metals, its plasma frequencies missed the measured ones by 13% in the median and were mostly too high, most of all in the magnets Fe and FeSn, at 1.7 and 2.6 times the measured."}, "notes": ["BoltzTraP2 interpolated the bands from 4331 irreducible k-points. The sums over the Fermi surface are at 300 K, without spin–orbit coupling. The plasma frequency is Drude's, unscreened. All electrons are taken to have one mean free path λ, which isn't calculated. Correlations that make electrons heavier are left out."], "structure": {"cell": {"a": 9.495, "b": 9.639, "c": 10.147}, "sites": [["Y", "8l", 0, 0.1967, 0.2434], ["Y", "8m", 0.2956, 0, 0.3234], ["Y", "8n", 0.2683, 0.1781, 0], ["Ga", "2a", 0, 0, 0], ["Ga", "2c", 0.5, 0.5, 0], ["Si", "4g", 0, 0.3669, 0], ["Si", "4j", 0.5, 0, 0.1166]], "relaxed_in": "r²SCAN", "starting_structure": "a calculated one from the Alexandria database"}, "values": {"plasma_frequency_eV": 1.13, "rms_fermi_velocity_1e5_m_per_s": 1.47, "resistivity_times_mean_free_path_1e-16_ohm_m2": 63.8, "lowest_plasma_frequency_eV": 0.98, "highest_plasma_frequency_eV": 1.33, "resistivity_times_mean_free_path_along_best_axis_1e-16_ohm_m2": 52.7, "resistivity_times_mean_free_path_along_worst_axis_1e-16_ohm_m2": 79.9}, "ground_state": {"method": "r²SCAN", "program": "dft", "energy_above_hull_meV_per_atom": 31, "magnetic_order": "none"}, "notes_on_the_results": {"notes": ["The plasma frequency is 1.33 eV along c, 1.04 along a and 0.98 along b, with a root mean square of 1.13. On their own k-mesh, these sums have 0.58 states per eV and atom at the Fermi level.", "The resistivity times λ is 52.7 × 10⁻¹⁶ Ω m² along c, 64.5 along a and 79.9 along b, with a harmonic mean of 63.8."]}, "run_times": {"this_property": ["r²SCAN single point with band energies, 19 runs (18 atoms, 96 k-points): from 13 s (bands at 38 k-points) to 68 s (bands at 619 k-points) on 16 vCPUs (AMD EPYC), summing to 15 min.", "BoltzTraP2, band interpolation and Boltzmann transport, 5 runs (18 atoms, 9 bands): from 2 s (89 irreducible k-points) to 14 s (1,530 irreducible k-points) on 4 vCPUs (AMD EPYC), summing to 27 s.", "BoltzTraP2, band interpolation and Boltzmann transport (18 atoms, 9 bands, 4,331 irreducible k-points): 68 s on 32 vCPUs (AMD EPYC).", "Together these used 4.5 vCPU-hours."]}}